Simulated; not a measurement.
{"formula": "AuBS2", "space_group": "C2/c", "property": "band gap under pressure", "method": {"name": "r²SCAN+rVV10, from cells of slightly less and more volume with the shape and atoms relaxed, at 0 K", "program": "dft", "known_error": "In our tests of r²SCAN on nine mostly stiff crystals without moments, the gap's dE/d ln V was on average 1.0 eV from the measured one and its dE/dP 7 meV per GPa, though a soft crystal's error per GPa can be many times that."}, "notes": ["Its molecules, chains or layers are only weakly bound to one another, so the modulus, and any slope per GPa, is rough.", "The slopes leave out spin–orbit coupling, which can change them.", "The remaining notes are on the crystal's structure and ground state.", "The gap in r²SCAN+rVV10 is typically 20 to 30% too narrow, by our tests."], "caution": "Some of these results are doubtful; see the notes after them.", "values": {"gap_slope_with_pressure_meV_per_GPa": -134, "gap_slope_with_log_volume_eV": 2.4, "least_direct_gap_slope_with_log_volume_eV": 3.09, "hydrostatic_bulk_modulus_GPa": 17.9}, "structure": {"cell": {"a": 7.129, "b": 9.767, "c": 5.203, "beta": 113.86}, "sites": [["Au", "4e", 0, 0.0742, 0.25], ["B", "4e", 0, 0.4957, 0.25], ["S", "8f", 0.1489, 0.3944, 0.5882]], "relaxed_in": "r²SCAN+rVV10", "starting_structure": "a calculated one from the Alexandria database"}, "ground_state": {"method": "r²SCAN+rVV10", "program": "dft", "energy_above_hull_meV_per_atom": 74, "band_gap_eV": 1.58, "band_gap_with_spin_orbit_eV": 1.51, "magnetic_order": "none"}, "notes_on_the_results": {"notes": ["With 2% less and more volume (steps of 0.02 in ln V), and the shape and atoms relaxed, the pressure changes by +0.39 and −0.33 GPa, which is a bulk modulus of 17.9 GPa. Each 1% of volume changes a by −0.11%, b by 0.91% and c by 0.07%, and the angles too.", "The r²SCAN+rVV10 gap changes by −46 meV when squeezed and by +50 meV when stretched, so dE/d ln V is 2.40 eV and dE/dP is −133.9 meV per GPa.", "The least direct gap changes by −61 meV when squeezed and by +62 meV when stretched, so its dE/d ln V is 3.09 eV and its dE/dP is −172.3 meV per GPa.", "Its elastic constants didn't settle whether the structure is mechanically stable, and these results are for it with its symmetry kept."]}, "run_times": {"this_property": ["r²SCAN+rVV10 relaxation in a fixed cell, 7 runs (8 atoms, 252 k-points): from 6 s (1 step) to 11 s (4 steps) on 16 vCPUs (AMD EPYC), summing to 66 s.", "r²SCAN+rVV10 single point with band energies, 3 runs (8 atoms, 60 k-points, bands at 74 k-points): 10 to 12 s each on 4 vCPUs (AMD EPYC), summing to 33 s.", "Together these used 20 vCPU-minutes."]}}